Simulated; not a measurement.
{"formula": "CuAuSe4", "space_group": "P2_1/m", "property": "self-trapping of a carrier as a small polaron", "of": {"carrier": "hole"}, "method": {"name": "r²SCAN supercell at one k-point, searched from several distortions in PBEsol, with the carrier's self-interaction avoided by taking its energy from an orbital of the distorted, neutral cell and its forces from a run with a twentieth of it", "program": "VASP 6.6.1, with our DFT code for the permittivities", "known_error": "In 34 cases in oxides and halides, of which only three were free holes, it agreed with measurement on whether a carrier traps itself."}, "notes": ["A starting distortion around a single atom was calculated for Cu and Se, and for no other element. A lower state may have been missed, since the starting structures covered two of the three sites of Se.", "Only a few of the crystal's bonds and sites were distorted, so a trap elsewhere isn't ruled out.", "The values leave out spin–orbit coupling.", "The remaining notes are on the crystal's structure and ground state.", "r²SCAN puts Cu's and Ag's filled d levels too high, so such a compound's gap is typically 0.6 to 1.1 eV too narrow, and can close."], "structure": {"cell": {"a": 4.488, "b": 7.453, "c": 8.124, "beta": 93.62}, "sites": [["Cu", "2e", 0.4605, 0.25, 0.3385], ["Au", "2a", 0, 0, 0], ["Se", "2e", 0.5676, 0.25, 0.632], ["Se", "2e", 0.6541, 0.25, 0.0675], ["Se", "4f", 0.1038, 0.4995, 0.3054]], "relaxed_in": "r²SCAN", "starting_structure": "a measured one from the Crystallography Open Database"}, "values": {"trapping_energy_eV": 0.0}, "ground_state": {"method": "r²SCAN", "program": "our DFT code", "energy_above_hull_meV_per_atom": 0, "magnetic_order": "none"}, "notes_on_the_results": {"notes": ["The supercell has 48 atoms, and its images lie 11.0 Å apart. In that cell, at one mean-value k-point, away from Γ, VASP relaxed six starting distortions with PBEsol, in which none bound the hole, and then the likeliest of them with r²SCAN. In r²SCAN, at that k-point, the undistorted cell's highest filled orbital is 55% on Se and 41% on Cu, counting only what lies within spheres about the atoms.", "No self-trapped hole was found. From the likeliest starting structure it spread too far to count as localised in both functionals, even when the forces that it exerts on the atoms were artificially increased. So the trapping energy is given as 0. A large polaron, wider than the cell, isn't ruled out."]}, "run_times": {"this_property": ["Our DFT code, r²SCAN single point (12 atoms, 45 k-points): 13 s on 4 vCPUs (Intel Xeon).", "Our DFT code, r²SCAN DFPT Γ-point phonons, permittivity and Born charges with their ground state (12 atoms, 160 k-points, further k-points of its own for the field's response): 6.1 min on 16 vCPUs (AMD EPYC)."]}}